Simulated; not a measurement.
{"formula": "CdSiP2", "space_group": "I-42d", "property": "relaxed structure and ground state", "method": {"name": "r²SCAN-L", "program": "VASP 6.6.1", "in_general": "The crystal is relaxed with density functional theory in VASP, a plane-wave PAW code, using r²SCAN-L, a meta-GGA functional that takes the density's Laplacian in place of the orbitals' kinetic energy, with spin. DFT starts from a learned potential's guess (PET-MAD or PET-OMat) where that lies near the starting structure, and from the starting structure too where the guess goes far. A few collinear magnetic orders are tried wherever a moment survives, and the relaxation keeps the starting symmetry unless such an order lowers it. All this is at 0 K, for perfectly ordered crystals, without zero-point energy, spin–orbit coupling, a Hubbard U or long-range dispersion forces. VASP gives the energies, forces and stresses, and our own optimiser moves the atoms and the cell, with the stress corrected for the finite cutoff. With moments it converges badly in VASP at these settings. In our tests on 16 small magnets a tenth of its runs failed, and only four crystals had a result after four or more hours on 16 CPUs. Four elements that it doesn't take here converged in it to energies that seem too low by over 0.1 eV per atom, and a compound could do the same.", "caveats": ["In our tests this functional took one or more elements, which it isn't run on, to energies that seem too low by over 0.1 eV per atom. A compound could do the same."]}, "values": {"volume_Å3_per_atom": 21.27, "density_g_per_cm3": 3.95, "formation_energy_eV_per_atom": -0.258, "band_gap_eV": 1.56, "least_direct_gap_eV": 1.56, "magnetic_order": "none"}, "structure": {"cell": {"a": 5.709, "c": 10.443}, "sites": [["Cd", "4a", 0, 0, 0], ["Si", "4b", 0, 0, 0.5], ["P", "8d", 0.2976, 0.25, 0.125]], "relaxed_in": "r²SCAN-L", "starting_structure": "a calculated one from the Open Quantum Materials Database", "before_relaxation": {"space_group": "I-42d", "cell": {"a": 5.714, "c": 10.494}, "sites": [["Cd", "4a", 0, 0, 0], ["Si", "4b", 0, 0, 0.5], ["P", "8d", 0.296, 0.25, 0.125]]}}, "notes_on_the_results": {"notes": ["Relaxed CdSiP₂: space group I-42d, 8 atoms in the primitive cell, 21.27 Å³ per atom, 3.95 g/cm³", "Neighbours: Cd has 4 P at 2.57 Å [CdP₄ tetrahedron, angles 105 to 119°]. Si has 4 P at 2.25 Å [SiP₄ tetrahedron]. P has 2 Si at 2.25 Å (118° apart) and 2 Cd at 2.57 Å. The shortest Cd–Cd distance is 3.87 Å, Cd–Si 3.87 Å and Si–Si 3.87 Å.", "Formation energy: −0.258 eV per atom, from hcp Cd (space group P6_3/mmc), Si (space group Fd-3m) and black P (space group Cmce; measured enthalpies usually start from red P or else from white P, which lies higher).", "Magnetism: no moments survive from a start with parallel spins.", "Band gap (r²SCAN-L): 1.56 eV, direct, at Γ."]}, "run_times": {"this_calculation": ["VASP, r²SCAN-L single point, 2 runs (8 atoms): 51 s (32 k-points, spin-polarised, light settings) and 1.8 min (147 k-points) on 4 vCPUs (Intel Xeon).", "The learned potential PET-OMat, finite-difference Hessian to precondition DFT's relaxation (8 atoms): 7 s on 4 vCPUs (AMD EPYC).", "VASP, r²SCAN-L relaxation (8 atoms, 32 k-points, 3 steps): 3.5 min on 4 vCPUs (AMD EPYC).", "VASP, r²SCAN-L single point with band energies (8 atoms, 75 k-points, bands at 49 k-points): 2.6 min on 4 vCPUs (Intel Xeon).", "Together these used 36 vCPU-minutes."]}}